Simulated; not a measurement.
{"formula": "C13H8ClNO3", "space_group": "P-1", "property": "orbital make-up of the electronic states", "method": {"name": "r²SCAN+rVV10, with Löwdin's projections of the states", "program": "our DFT code", "known_error": "In our tests on 61 crystals, our DFT code and VASP agreed within 0.05 eV on a centre and 1 point on a share nine times in ten, but another choice of orbitals often changes a share by 10 to 60% of itself, and typically moves a centre by 0.1 eV, or by 0.3 for an early metal's d and 0.7 for a metal's p."}, "notes": ["Our DFT code projects the states on free atoms' orbitals, made orthogonal by Löwdin's method, and our own script averages over energy, so counts and shares are approximate.", "A shell's centre is the mean energy of the middle 80% of its filled states, over all its element's atoms, and its marks are the means around their 10% and 90% points. Its count includes its share of the bonds, so a formally empty shell has one too.", "What a shell has below the lowest energy that is counted, as in the 2s bands of N, O and F, is left out, so its count can be short.", "Energies are from the valence-band top, and states are counted down to −12 eV. A shell may have gaps between its marks, so its centre is a mean and needn't be a level. Weight in a distant band can pull a mark far out, and the centre too.", "The shares of the highest filled and the lowest empty state are means over any states that are degenerate with them. Those within 0.3 eV can differ, since a flatter band nearby can outweigh that state.", "The rest of the states lies in shells that aren't named, such as most elements' outer s, or in no orbital, as between the atoms.", "The remaining notes are on the crystal's structure and ground state.", "In a crystal of molecules, the gap in r²SCAN+rVV10 was typically 35 to 45% narrower than by G₀W₀ in our tests."], "structure": {"cell": {"a": 7.062, "b": 8.644, "c": 10.053, "alpha": 78.62, "beta": 84.11, "gamma": 63.49}, "sites": [["C", "2i", 0.2168, 0.2757, 0.466], ["C", "2i", 0.2017, 0.9895, 0.7488], ["C", "2i", 0.2296, 0.3532, 0.3322], ["C", "2i", 0.2074, 0.8412, 0.8352], ["C", "2i", 0.2369, 0.1053, 0.4901], ["C", "2i", 0.2296, 0.9853, 0.6101], ["C", "2i", 0.2598, 0.266, 0.2245], ["C", "2i", 0.2394, 0.6889, 0.7871], ["C", "2i", 0.2731, 0.0134, 0.3815], ["C", "2i", 0.2628, 0.8323, 0.5644], ["C", "2i", 0.281, 0.095, 0.2488], ["C", "2i", 0.2454, 0.5325, 0.886], ["C", "2i", 0.2685, 0.6835, 0.6484], ["H", "2i", 0.1335, 0.5746, 0.9697], ["H", "2i", 0.1789, 0.1038, 0.7894], ["H", "2i", 0.1915, 0.3468, 0.5487], ["H", "2i", 0.2084, 0.4464, 0.8383], ["H", "2i", 0.1885, 0.8416, 0.9436], ["H", "2i", 0.2689, 0.3272, 0.1211], ["H", "2i", 0.2967, 0.5674, 0.6084], ["H", "2i", 0.4037, 0.4532, 0.9283], ["O", "2i", 0.2679, 0.1021, 0.0206], ["O", "2i", 0.2906, 0.8491, 0.425], ["O", "2i", 0.3605, 0.8515, 0.1553], ["N", "2i", 0.3056, 0.0101, 0.1335], ["Cl", "2i", 0.2077, 0.565, 0.2979]], "relaxed_in": "r²SCAN+rVV10", "starting_structure": "a measured one from the Crystallography Open Database"}, "values": {"filled_shells": {"C 2p": {"electrons_per_atom": 2.7, "centre_eV": -4.8, "lower_mark_eV": -9.1, "upper_mark_eV": -0.9}, "H 1s": {"electrons_per_atom": 0.7, "centre_eV": -5.33, "lower_mark_eV": -9.3, "upper_mark_eV": -3.1}, "O 2p": {"electrons_per_atom": 4.3, "centre_eV": -4.28, "lower_mark_eV": -8.8, "upper_mark_eV": -1.4}, "N 2p": {"electrons_per_atom": 1.8, "centre_eV": -8.08, "lower_mark_eV": -8.6, "upper_mark_eV": -6.8}, "Cl 3p": {"electrons_per_atom": 5.0, "centre_eV": -3.21, "lower_mark_eV": -6.5, "upper_mark_eV": -1.4}}, "shares_within_0.3_eV_of_the_valence_band_top_percent": {"C 2p": 88, "Cl 3p": 5, "O 2p": 4, "H 1s": 2, "the rest": 1}, "shares_within_0.3_eV_of_the_conduction_band_bottom_percent": {"O 2p": 40, "C 2p": 34, "N 2p": 23, "the rest": 3}, "shares_of_the_highest_filled_state_percent": {"C 2p": 95, "H 1s": 2, "O 2p": 2, "the rest": 1}, "shares_of_the_lowest_empty_state_percent": {"C 2p": 37, "O 2p": 37, "N 2p": 22, "the rest": 3}}, "ground_state": {"method": "r²SCAN+rVV10", "program": "our DFT code", "energy_above_hull_meV_per_atom": 390, "magnetic_order": "none"}, "notes_on_the_results": {"notes": ["The remaining notes are on the crystal's structure and ground state.", "Its volume ends 7% smaller than in the measured structure from which it began. The calculation leaves out thermal and zero-point expansion."]}, "run_times": {"this_property": ["Our DFT code, r²SCAN+rVV10 single point with density of states (52 atoms, 48 k-points, 432-point k-mesh for the density of states): 3.1 min on 16 vCPUs (Intel Xeon)."]}}